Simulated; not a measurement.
{"formula": "RhAs3", "space_group": "Im-3", "property": "relaxed structure and ground state", "method": {"name": "SCAN", "program": "VASP 6.6.1", "in_general": "The crystal is relaxed with density functional theory in VASP, a plane-wave PAW code, using SCAN, a meta-GGA functional, with spin. DFT starts from a learned potential's guess (PET-MAD or PET-OMat) where that lies near the starting structure, and from the starting structure too where the guess goes far. A few collinear magnetic orders are tried wherever a moment survives, and the relaxation keeps the starting symmetry unless such an order lowers it. All this is at 0 K, for perfectly ordered crystals, without zero-point energy, spin–orbit coupling, a Hubbard U or long-range dispersion forces. VASP gives the energies, forces and stresses, and our own optimiser moves the atoms and the cell, with the stress corrected for the finite cutoff."}, "values": {"volume_Å3_per_atom": 18.91, "density_g_per_cm3": 7.19, "formation_energy_eV_per_atom": -0.528, "band_gap_eV": 0.0, "magnetic_order": "none"}, "structure": {"cell": {"a": 8.458}, "sites": [["Rh", "8c", 0.25, 0.25, 0.25], ["As", "24g", 0, 0.1465, 0.3482]], "relaxed_in": "SCAN", "starting_structure": "a measured one from the Crystallography Open Database", "before_relaxation": {"space_group": "Im-3", "cell": {"a": 8.451}, "sites": [["Rh", "8c", 0.25, 0.25, 0.25], ["As", "24g", 0, 0.1459, 0.3483]]}}, "measured": ["Measured at an unlisted temperature: a = 8.451 Å (Acta Chemica Scandinavica A 28, 99, 1974; COD 9015095). The relaxed volume is 0.2% larger. In the measured cell, the relaxed fractional coordinates put every atom within 0.01 Å of its measured place."], "notes_on_the_results": {"notes": ["Relaxed RhAs₃: space group Im-3, 16 atoms in the primitive cell, 18.91 Å³ per atom, 7.19 g/cm³", "Neighbours: Rh has 6 As at 2.43 Å [RhAs₆ octahedron, angles 84 to 96°]. As has 2 Rh at 2.43 Å and 2 As at 2.48 and 2.57 Å.", "Formation energy: −0.528 eV per atom, from fcc Rh (space group Fm-3m) and grey As (space group R-3m).", "Magnetism: no moments survive from a start with parallel spins.", "Band gap (SCAN): none, or under 0.05 eV, as the valence and conduction bands touch or nearly do. They are at most 0.01 eV apart, and the search goes no further. The density of states at the Fermi level, averaged over about 0.1 eV, is under 0.02 per eV per atom."]}, "run_times": {"this_calculation": ["VASP, SCAN single point (16 atoms, 3×3×3 k-mesh, spin-polarised, light settings): 3.5 min on 4 vCPUs (AMD EPYC).", "VASP, SCAN single point (16 atoms, 6×6×6 k-mesh): 4.3 min on 16 vCPUs (AMD EPYC).", "The learned potential PET-OMat, finite-difference Hessian to precondition DFT's relaxation (16 atoms): 12 s on 4 vCPUs (AMD EPYC).", "VASP, SCAN relaxation (16 atoms, 4×4×4 k-mesh, 3 steps): 7.5 min on 16 vCPUs (AMD EPYC).", "VASP, SCAN single point with band energies (16 atoms, 6×6×6 k-mesh, bands at 140 k-points): 24 min on 16 vCPUs (AMD EPYC).", "Together these used 9.8 vCPU-hours."]}}